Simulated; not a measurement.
{"case": "Ni as an interstitial at the interface of SiO₂ on Si(001), rough model", "method": "The results below are calculated by density functional theory, and not measured. Each follows the name of its functional. The learned potential PET-MAD relaxed 319 starting structures. From its lowest, the roomiest holes and displacements of the best, r²SCAN in our DFT code (PAW, 500 eV, Gaussian smearing of 0.1 eV) relaxed 37 to 0.02 eV/Å on a shifted 3×3 k-mesh, and gave the listed sites' values on 6×6. The slab has a dipole correction. Its two ends are held, at the distance that PET-MAD's relaxation or else the clean cell gave, unless r²SCAN's stress across it was over 0.3 GPa and so reset that. HSE06, also in our DFT code, ran on the whole cell at r²SCAN's structures. Its value is its difference from r²SCAN on 3×3, added to r²SCAN's. Taking that on 2×2 instead moves the energies and shifts that are given by up to 0.01 eV. For the lower density, only each region's lowest site, and any undistorted rival of a distorted one, were relaxed again by r²SCAN in a wider cell, with spin where they had it and values on 2×2. The meshes leave a change of under about 0.03 eV between the densities unresolved. A site has spin only where a moment is given. Nothing has spin–orbit coupling.", "check_against_measurements": "This method failed its check against measurements: at Si/SiO₂, r²SCAN missed six segregation energies from silicon's interior by 0.46 eV (root mean square), binding all five donors and acceptors 0.4 to 0.5 eV too weakly, and HSE06 did no better. Four energies that involve the oxide's interior put the dopant 2.5 to 4.6 eV too high there, and five potential steps missed measured changes in the band offset, mostly at unknown densities of dopant, by 1.06 eV, against 0.64 eV for guessing no change. No measurement tested the offsets themselves, which site is lowest, or any interface but SiO₂ on Si and on SiC.", "numerical_checks": "In 13 cases at insulators, r²SCAN single points in VASP came within 0.06 eV of our DFT code's for one segregation energy each and any shift, and a finer k-mesh moved those by up to 0.03 eV. A longer search found one lower site for that energy, of N by 0.18 eV, and a form of Se in Si that only a dense sheet can take.", "limits": "This is one ordered interface at 0 K, with one dopant atom in each cell. It has no steps, dislocations, vacancies, clusters or second phases, which can dominate a real sample, and nothing tests whether so much of the dopant would dissolve.", "interface": "Calculated figures here are r²SCAN's, unless another method is named. The slab has 30 Å of Si(001), at r²SCAN's lattice constant (a = 5.444 Å), under 14 Å of SiO₂. The oxide is one small network of SiO₄ tetrahedra, of about 2.2 g/cm³ on average, which stands in for the glass but repeats with the cell. The middle of its widest cage is about 3.2 Å from the nearest atom. No bond dangles, and hydrogen closes both outer faces. The cell has five Si atoms that bond both to O and to the semiconductor, with which they are counted. They lie over 3.6 Å of height, and of them one has one O neighbour, one has two O neighbours and three have three O neighbours. Three O atoms each bridge two of them. It is from 256 networks that were annealed by switching bonds under a model of springs. Of the denser ones with this bonding, the learned potential PET-MAD picked and annealed four of low energy, and r²SCAN's energies chose among those. It is metastable, as PET-MAD puts a network with another bonding at least 1 eV a cell lower. A real interface has many local structures, and this is only one. It was relaxed in r²SCAN with its top free, and its outer atoms at both ends are held from then on. Two dozen coolings of 3 ps with PET-MAD, which began at 700 to 1900 K, all returned to it.", "definitions": "The segregation energy is that of the cell with Ni on the lowest site found at the interface, less that with it on the lowest found in one side's interior, both as an interstitial. It is negative where the dopant prefers the interface, which reaches from about 3.1 Å under the boundary to 3.4 Å over it. The boundary is the height at which Si, below, meets SiO₂. The energies in sites count from that lowest site at the interface. Every cell is neutral and has one dopant, so in an interior too the dopants form a sheet. Its carriers can pass to the other side, 1 to 2 nm away, so that reference isn't a bulk crystal's at a set Fermi level. The shift, or potential step, is the rise that the dopant gives to the bands of SiO₂ against those of Si, from the electrostatic potential at each side's deep atoms. Ni was also tried in place of O or Si, with DFT only where the potential put that near the lowest. Sites that replace different atoms are compared at the chemical potentials that the crystals Si and SiO₂ set, which is the oxygen-poor limit, with silica or germania in the quartz form.", "dopant_density_in_1e14_per_cm2": 1.69, "segregation_energy_eV": {"from the interior of Si": {"r2SCAN": -0.15, "HSE06": -0.05}, "from the interior of SiO₂": {"r2SCAN": null, "HSE06": null}}, "potential_step_eV": {"r2SCAN": 0.01, "HSE06": 0.02}, "lowest_site_at_the_interface": {"relaxed_in": "r2SCAN", "place": "the interface", "sort": "as an interstitial", "height_over_the_boundary_A": -2.7, "neighbours": "7 Si at 2.25 to 2.53 Å"}, "partition_energy_eV": {"inside SiO₂ less inside Si": {"r2SCAN": null, "HSE06": null}}, "at_a_lower_density_in_r2SCAN": {"dopant_density_in_1e14_per_cm2": 0.42, "segregation_energy_eV": {"from the interior of Si": -0.17, "from the interior of SiO₂": null}, "potential_step_eV": 0.0, "neighbours_at_the_interface": "7 Si at 2.25 to 2.54 Å"}, "sites": [{"relaxed_in": "r2SCAN", "place": "the interior of Si", "sort": "as an interstitial", "height_over_the_boundary_A": -15.2, "neighbours": "6 Si at 2.29 to 2.36 Å", "counts_as_the_interface": false, "energy_eV": {"r2SCAN": 0.17}}, {"relaxed_in": "r2SCAN", "place": "the interior of Si", "sort": "as an interstitial", "height_over_the_boundary_A": -12.4, "neighbours": "6 Si at 2.29 to 2.37 Å", "counts_as_the_interface": false, "energy_eV": {"r2SCAN": 0.15, "HSE06": 0.05}}, {"relaxed_in": "r2SCAN", "place": "the interface", "sort": "as an interstitial", "height_over_the_boundary_A": -3.2, "neighbours": "6 Si at 2.24 to 2.50 Å", "counts_as_the_interface": true, "energy_eV": {"r2SCAN": 0.31}, "potential_step_eV": {"r2SCAN": -0.04}}, {"relaxed_in": "r2SCAN", "place": "the interface", "sort": "as an interstitial", "height_over_the_boundary_A": -3.0, "neighbours": "6 Si at 2.27 to 2.44 Å", "counts_as_the_interface": true, "energy_eV": {"r2SCAN": 0.22}, "potential_step_eV": {"r2SCAN": -0.05}}, {"relaxed_in": "r2SCAN", "place": "the interface", "sort": "as an interstitial", "height_over_the_boundary_A": -2.9, "neighbours": "7 Si at 2.20 to 2.41 Å", "counts_as_the_interface": true, "energy_eV": {"r2SCAN": 0.05, "HSE06": 0.03}, "potential_step_eV": {"r2SCAN": 0.01, "HSE06": 0.03}}, {"relaxed_in": "r2SCAN", "place": "the interface", "sort": "as an interstitial", "height_over_the_boundary_A": -2.7, "neighbours": "7 Si at 2.25 to 2.53 Å", "counts_as_the_interface": true, "energy_eV": {"r2SCAN": 0.0, "HSE06": 0.0}, "potential_step_eV": {"r2SCAN": 0.01, "HSE06": 0.02}}, {"relaxed_in": "r2SCAN", "place": "the interior of SiO₂", "sort": "in place of O", "height_over_the_boundary_A": 7.1, "neighbours": "2 Si at 2.10 Å and 2 O at 2.11 to 2.12 Å", "replaces_atom": 130, "moved_off_that_site_A": 1.1, "counts_as_the_interface": false, "energy_eV": {"r2SCAN": 2.35}, "raises_the_upper_ends_levels_against_the_lowers_by_eV": {"r2SCAN": -0.75}}, {"relaxed_in": "r2SCAN", "place": "the interior of SiO₂", "sort": "in place of O", "height_over_the_boundary_A": 7.6, "neighbours": "1 O at 1.97 Å and 2 Si at 2.11 to 2.12 Å", "replaces_atom": 131, "moved_off_that_site_A": 1.2, "counts_as_the_interface": false, "energy_eV": {"r2SCAN": 2.46}}, {"relaxed_in": "r2SCAN", "place": "the interior of SiO₂", "sort": "as an interstitial", "height_over_the_boundary_A": 9.0, "neighbours": "2 O at 1.89 to 1.90 Å and 1 Si at 2.77 Å", "counts_as_the_interface": false, "energy_eV": {"r2SCAN": 3.18}, "raises_the_upper_ends_levels_against_the_lowers_by_eV": {"r2SCAN": -1.02}}, {"relaxed_in": "r2SCAN", "place": "the interior of SiO₂", "sort": "as an interstitial", "height_over_the_boundary_A": 9.8, "neighbours": "2 O at 1.87 to 1.93 Å and 1 Si at 2.51 Å", "counts_as_the_interface": false, "energy_eV": {"r2SCAN": 3.1}, "raises_the_upper_ends_levels_against_the_lowers_by_eV": {"r2SCAN": -1.05}}], "change_in_an_electrons_potential_energy": {"about": "In r²SCAN, with the dopant on that lowest site: the median over the other atoms in slices of 4 Å, against the deep atoms of Si.", "height_over_the_boundary_A": [-29, -26, -21, -17, -14, -11, -6, -2, 2, 6, 10, 13], "eV": [0.0, 0.0, 0.0, 0.0, 0.0, 0.0, -0.01, -0.05, 0.02, 0.01, 0.01, 0.01]}, "why_null": ["For r²SCAN's segregation energy from SiO₂, HSE06's segregation energy from SiO₂, r²SCAN's partition energy, HSE06's partition energy and the lower density's energy from SiO₂: inside SiO₂ the dopant trades charge with Si, so that its energy there is largely that of charging the slab, and depends on its depth."], "structures": {"about": "Cartesian positions in Å, both relaxed in r²SCAN. The doped one has the lowest site at the interface, and began from PET-MAD's relaxed structure. Atoms count from 1.", "cell": [[7.6995, 0.0, 0.0], [0.0, 7.6995, 0.0], [0.0, 0.0, 58.3176]], "boundary_z": 37.05, "held_atoms": [81, 82, 83, 84, 85, 86, 87, 88, 89, 90, 91, 92, 93, 94, 95, 96, 109, 110, 112, 116, 117, 118, 119, 129, 134, 142, 144, 146, 157], "clean": ["Si 6.149 6.860 42.701", "Si 4.092 1.132 38.135", "Si 6.162 5.163 36.612", "Si 3.334 7.325 49.891", "Si 5.597 1.991 34.563", "Si 5.263 5.739 34.473", "Si 1.833 2.012 34.747", "Si 2.822 5.720 34.547", "Si 5.727 3.859 33.147", "Si 5.732 0.011 33.292", "Si 1.974 0.002 33.460", "Si 2.034 3.858 33.271", "Si 3.842 3.799 31.778", "Si 3.814 0.033 31.926", "Si 0.045 7.668 32.045", "Si 0.057 3.883 31.957", "Si 3.849 1.878 30.475", "Si 3.818 5.799 30.550", "Si 0.047 1.904 30.647", "Si 0.009 5.797 30.594", "Si 5.833 1.898 29.226", "Si 5.777 5.790 29.229", "Si 1.901 1.903 29.181", "Si 1.905 5.791 29.191", "Si 5.793 3.845 27.881", "Si 5.802 7.693 27.841", "Si 1.910 7.694 27.813", "Si 1.913 3.849 27.850", "Si 3.860 3.843 26.513", "Si 3.862 7.701 26.491", "Si 7.698 7.688 26.452", "Si 7.695 3.851 26.484", "Si 3.856 1.927 25.133", "Si 3.861 5.767 25.140", "Si 7.697 1.928 25.117", "Si 0.000 5.762 25.106", "Si 5.773 1.926 23.759", "Si 5.772 5.767 23.757", "Si 1.931 1.926 23.768", "Si 1.938 5.767 23.767", "Si 5.773 3.846 22.394", "Si 5.774 7.697 22.403", "Si 1.931 7.697 22.409", "Si 1.933 3.846 22.400", "Si 3.851 3.846 21.033", "Si 3.851 7.698 21.040", "Si 0.004 7.697 21.047", "Si 0.004 3.848 21.042", "Si 3.851 1.921 19.675", "Si 3.851 5.774 19.677", "Si 0.004 1.921 19.682", "Si 0.003 5.774 19.682", "Si 5.779 1.922 18.319", "Si 5.778 5.774 18.319", "Si 1.925 1.922 18.317", "Si 1.926 5.774 18.317", "Si 5.777 3.848 16.959", "Si 5.777 7.698 16.956", "Si 1.925 7.698 16.955", "Si 1.926 3.848 16.957", "Si 3.852 3.848 15.597", "Si 3.852 7.698 15.596", "Si 0.001 7.698 15.594", "Si 0.001 3.849 15.596", "Si 3.851 1.924 14.235", "Si 3.851 5.773 14.235", "Si 0.001 1.924 14.234", "Si 0.001 5.773 14.234", "Si 5.775 1.924 12.873", "Si 5.775 5.774 12.873", "Si 1.926 1.924 12.874", "Si 1.926 5.774 12.874", "Si 5.775 3.849 11.513", "Si 5.775 7.699 11.513", "Si 1.926 7.699 11.514", "Si 1.926 3.849 11.513", "Si 3.850 3.850 10.153", "Si 3.850 7.699 10.154", "Si 0.001 7.699 10.154", "Si 0.001 3.850 10.154", "Si 3.850 1.925 8.796", "Si 3.850 5.775 8.796", "Si 0.000 1.925 8.796", "Si 0.000 5.775 8.796", "Si 5.775 1.925 7.435", "Si 5.775 5.775 7.435", "Si 1.925 1.925 7.435", "Si 1.925 5.775 7.435", "H 5.775 0.771 6.500", "H 5.775 3.079 6.500", "H 5.775 6.929 6.500", "H 5.775 4.621 6.500", "H 1.925 3.079 6.500", "H 1.925 0.771 6.500", "H 1.925 4.621 6.500", "H 1.925 6.929 6.500", "Si 3.766 2.216 36.058", "Si 3.340 4.302 37.061", "Si 6.926 4.213 41.333", "Si 2.335 1.243 44.750", "Si 1.816 4.407 39.755", "Si 4.218 2.984 40.707", "Si 0.053 5.374 47.595", "Si 1.812 7.519 39.680", "Si 6.989 0.030 38.036", "Si 2.625 6.839 46.898", "Si 3.586 0.515 42.098", "Si 5.014 2.665 45.498", "Si 6.096 1.092 50.605", "Si 7.392 6.054 50.669", "Si 7.270 1.867 43.464", "Si 4.729 4.573 50.382", "Si 6.166 2.924 48.227", "Si 7.448 2.336 35.909", "Si 5.402 5.816 45.627", "H 2.227 0.059 50.742", "H 6.005 2.037 51.720", "H 0.841 5.575 51.435", "H 4.128 3.578 51.271", "O 7.110 0.464 42.672", "O 7.122 6.288 37.299", "O 4.747 7.099 41.891", "O 7.127 3.837 36.520", "O 4.017 6.370 46.234", "O 2.539 5.413 36.153", "O 2.925 7.490 48.341", "O 0.271 4.074 40.093", "O 3.469 2.308 45.194", "O 4.629 0.529 50.229", "O 2.953 0.335 43.561", "O 5.772 6.526 44.234", "O 4.810 4.898 37.526", "O 4.326 2.253 39.278", "O 7.079 7.593 51.063", "O 5.421 4.039 40.789", "O 7.002 5.681 42.003", "O 5.220 4.247 45.345", "O 2.773 3.683 40.831", "O 2.720 0.317 38.433", "O 5.402 0.180 38.307", "O 1.549 5.625 47.022", "O 6.104 5.133 51.039", "O 5.092 3.919 48.937", "O 7.682 6.012 49.077", "O 2.368 0.521 41.026", "O 3.662 5.763 50.172", "O 6.621 6.068 46.665", "O 4.331 1.952 41.946", "O 5.408 2.199 47.000", "O 0.238 0.073 39.360", "O 1.955 0.280 45.980", "O 6.022 1.935 44.482", "O 7.434 3.784 47.684", "O 2.292 3.975 38.267", "O 0.981 1.962 44.255", "O 2.066 5.969 39.906", "O 6.701 1.834 49.291", "O 7.509 1.254 37.124", "O 7.266 3.097 42.432"], "doped": ["Si 6.166 6.832 42.693", "Si 4.091 1.105 38.129", "Si 6.143 5.130 36.618", "Si 3.335 7.325 49.889", "Si 5.603 1.987 34.478", "Si 5.284 5.840 34.509", "Si 1.771 2.037 34.700", "Si 2.776 5.803 34.573", "Si 5.670 3.932 33.151", "Si 5.822 0.011 33.166", "Si 1.821 0.035 33.420", "Si 2.023 3.927 33.257", "Si 3.814 3.840 31.752", "Si 3.796 0.055 31.900", "Si 0.055 7.718 31.881", "Si 0.020 3.949 31.958", "Si 3.830 1.910 30.460", "Si 3.794 5.832 30.518", "Si 0.027 1.999 30.583", "Si -0.005 5.806 30.513", "Si 5.801 1.947 29.181", "Si 5.745 5.823 29.179", "Si 1.896 1.955 29.137", "Si 1.900 5.815 29.130", "Si 5.768 3.883 27.822", "Si 5.783 7.734 27.799", "Si 1.893 7.735 27.773", "Si 1.908 3.882 27.783", "Si 3.848 3.875 26.443", "Si 3.845 7.737 26.444", "Si 7.682 7.723 26.408", "Si 7.679 3.882 26.433", "Si 3.843 1.955 25.073", "Si 3.847 5.805 25.083", "Si 7.682 1.958 25.065", "Si -0.014 5.796 25.058", "Si 5.761 1.952 23.701", "Si 5.760 5.798 23.703", "Si 1.916 1.952 23.712", "Si 1.922 5.797 23.713", "Si 5.762 3.874 22.340", "Si 5.764 7.723 22.343", "Si 1.918 7.723 22.351", "Si 1.920 3.874 22.346", "Si 3.840 3.870 20.977", "Si 3.840 7.720 20.982", "Si -0.006 7.719 20.985", "Si -0.007 3.871 20.984", "Si 3.842 1.943 19.617", "Si 3.841 5.795 19.618", "Si -0.006 1.944 19.623", "Si -0.006 5.794 19.621", "Si 5.769 1.940 18.259", "Si 5.769 5.791 18.258", "Si 1.917 1.940 18.256", "Si 1.918 5.791 18.256", "Si 5.770 3.864 16.896", "Si 5.770 7.714 16.895", "Si 1.919 7.714 16.894", "Si 1.919 3.864 16.894", "Si 3.845 3.861 15.533", "Si 3.845 7.711 15.533", "Si -0.005 7.711 15.531", "Si -0.005 3.861 15.532", "Si 3.846 1.935 14.170", "Si 3.846 5.785 14.171", "Si -0.004 1.935 14.170", "Si -0.004 5.785 14.170", "Si 5.771 1.932 12.808", "Si 5.771 5.781 12.808", "Si 1.922 1.932 12.808", "Si 1.922 5.781 12.808", "Si 5.773 3.855 11.446", "Si 5.773 7.705 11.446", "Si 1.923 7.705 11.447", "Si 1.923 3.855 11.446", "Si 3.848 3.851 10.085", "Si 3.848 7.701 10.085", "Si -0.002 7.701 10.086", "Si -0.002 3.851 10.085", "Si 3.850 1.925 8.726", "Si 3.850 5.775 8.726", "Si 0.000 1.925 8.726", "Si 0.000 5.775 8.726", "Si 5.775 1.925 7.365", "Si 5.775 5.775 7.365", "Si 1.925 1.925 7.365", "Si 1.925 5.775 7.365", "H 5.775 0.771 6.430", "H 5.775 3.079 6.430", "H 5.775 6.929 6.430", "H 5.775 4.621 6.430", "H 1.925 3.079 6.430", "H 1.925 0.771 6.430", "H 1.925 4.621 6.430", "H 1.925 6.929 6.430", "Si 3.764 2.081 36.007", "Si 3.309 4.200 37.005", "Si 6.933 4.185 41.320", "Si 2.353 1.222 44.738", "Si 1.803 4.348 39.686", "Si 4.218 2.963 40.681", "Si 0.059 5.371 47.597", "Si 1.799 7.479 39.651", "Si 6.960 -0.017 38.051", "Si 2.636 6.829 46.897", "Si 3.589 0.468 42.084", "Si 5.028 2.651 45.491", "Si 6.096 1.092 50.605", "Si 7.392 6.054 50.669", "Si 7.286 1.844 43.455", "Si 4.729 4.573 50.382", "Si 6.167 2.922 48.226", "Si 7.405 2.299 35.904", "Si 5.412 5.802 45.622", "H 2.227 0.059 50.742", "H 6.005 2.037 51.720", "H 0.841 5.575 51.435", "H 4.128 3.578 51.271", "O 7.122 0.439 42.667", "O 7.098 6.217 37.368", "O 4.765 7.067 41.883", "O 7.092 3.796 36.519", "O 4.027 6.356 46.232", "O 2.491 5.322 36.133", "O 2.933 7.487 48.338", "O 0.264 4.035 40.070", "O 3.487 2.288 45.180", "O 4.629 0.529 50.229", "O 2.971 0.305 43.557", "O 5.785 6.504 44.227", "O 4.766 4.815 37.479", "O 4.355 2.243 39.249", "O 7.079 7.593 51.063", "O 5.420 4.017 40.796", "O 7.020 5.654 41.991", "O 5.231 4.233 45.340", "O 2.772 3.667 40.781", "O 2.692 0.345 38.426", "O 5.375 0.123 38.336", "O 1.557 5.617 47.026", "O 6.104 5.133 51.039", "O 5.092 3.918 48.937", "O 7.682 6.012 49.077", "O 2.362 0.411 41.026", "O 3.662 5.763 50.172", "O 6.631 6.061 46.660", "O 4.304 1.916 41.910", "O 5.416 2.193 46.998", "O 0.223 0.064 39.363", "O 1.968 0.267 45.973", "O 6.042 1.921 44.479", "O 7.438 3.781 47.687", "O 2.268 3.843 38.213", "O 1.001 1.940 44.238", "O 2.054 5.915 39.748", "O 6.701 1.834 49.291", "O 7.448 1.184 37.089", "O 7.278 3.069 42.418", "Ni 3.888 7.907 34.309"]}, "run_times": ["r²SCAN relaxation in our DFT code, 39 runs (159 to 160 atoms): 99 to 2,010 s each on 16 vCPUs (AMD EPYC, Intel Xeon).", "search of the dopant's sites with the learned potential PET-MAD (159 atoms): 792 s on 16 vCPUs (AMD EPYC).", "r²SCAN single point in our DFT code, 21 runs (2 to 160 atoms): 4 to 360 s each on 16 vCPUs (AMD EPYC).", "HSE06 single point in our DFT code, 5 runs (159 to 160 atoms): 96 to 313 s each on 16 vCPUs (AMD EPYC).", "HSE06 single point in our DFT code, 3 runs (160 atoms): 136 to 145 s each on 32 vCPUs (AMD EPYC).", "r²SCAN relaxation in our DFT code, 3 runs (636 to 637 atoms): 305 to 837 s each on 60 vCPUs (Intel Xeon).", "r²SCAN single point in our DFT code, 3 runs (636 to 637 atoms): 110 to 455 s each on 32 vCPUs (AMD EPYC).", "r²SCAN band edges of a bulk crystal in our DFT code, 2 runs (2 atoms): 4 to 5 s each on 16 vCPUs (AMD EPYC).", "HSE06 band edges of a bulk crystal in our DFT code (2 atoms): 6 s on 16 vCPUs (AMD EPYC)."]}